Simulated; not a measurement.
{"formula": "FrCe(SO4)2", "space_group": "P-3", "property": "effective masses", "method": {"name": "r²SCAN+U without spin–orbit coupling or phonons, as the bare bands' conductivity masses, averaged over each edge's carriers at 300 K", "program": "The DFT code and BoltzTraP2 26.3.1"}, "notes": ["A carrier's mass is the harmonic mean over directions.", "The distance to the next band is the least at one k-point, among the states within 0.1 eV of the edge.", "A density-of-states mass is that of one band with both spins which would hold as many carriers.", "Spin–orbit coupling on its heavy atoms can change the masses markedly.", "The moments are held in their order, which a real crystal may have lost at 300 K. Another order, even of nearly the same energy, can halve or double a heavy mass.", "Values are capped at 50 mₑ. A heavier mass is only rough, and the interpolation's noise can make it far too light.", "These masses can depend strongly on the U, and with the same U two codes differed by a quarter in one of our tests. Real carriers in such a crystal may hop as small polarons, which are left out.", "The remaining notes are on the crystal's structure and ground state.", "Nearly all the compounds of Fr from which the hull is built are copies of like elements' compounds, so a missing competing phase is likelier than usual.", "In our tests on UO₂, CeO₂ and CeF₃, the gap in r²SCAN+U was about 1 to 3 eV too narrow (against the measured gaps in Chen and Kaltsoyannis, J. Phys. Chem. C 126, 11426, 2022; Lukens et al., Chemical Science, 2023; and Itoh et al., Journal of Luminescence, 2009).", "r²SCAN+U can choose the wrong magnetic order, or give one to a crystal that really has none."], "caution": "Some of these results are doubtful; see the notes after them.", "values": {"electron_mass_mₑ": 42, "electron_masses_by_direction_mₑ": {"in the ab plane": 29, "along c": "over 50"}, "electron_density_of_states_mass_mₑ": 21, "effective_density_of_conduction_states_at_300_K_per_cm3": 2.4e+21, "conduction_bottom_at": "L", "distance_to_the_next_conduction_band_of_its_spin_eV": 0.0, "distance_to_the_conduction_bottom_of_the_other_spin_eV": 0.79, "hole_mass_mₑ": "over 50", "hole_masses_by_direction_mₑ": {"in the ab plane": "over 50", "along c": "over 50"}, "hole_density_of_states_mass_mₑ": 30, "effective_density_of_valence_states_at_300_K_per_cm3": 4e+21, "valence_top_at": "M", "distance_to_the_next_valence_band_of_its_spin_eV": 2.35, "distance_to_the_valence_top_of_the_other_spin_eV": 2.36}, "structure": {"cell": {"a": 5.449, "c": 9.037}, "sites": [["Fr", "1a", 0, 0, 0], ["Ce", "1b", 0, 0, 0.5], ["S", "2d", "1/3", "2/3", 0.2801], ["O", "2d", "1/3", "2/3", 0.1197], ["O", "6g", 0.1129, 0.3865, 0.3388]], "relaxed_in": "r²SCAN+U (U = 1 eV on Ce)", "starting_structure": "a guess, made by putting other elements into another crystal's structure, with its cell estimated from like compounds, by learned potentials and a fit to DFT's volumes"}, "ground_state": {"method": "r²SCAN+U", "program": "dft", "energy_above_hull_meV_per_atom": 0, "magnetic_order": "ferromagnetic", "kind_of_order_is_decided_in_this_method": false}, "notes_on_the_results": {"notes": ["Electrons, whose edge lies at L: 28.6 mₑ in the ab plane and over 840 along c, with a harmonic mean of 42.1. Their density-of-states mass, that of one band with both spins which would hold as many carriers as all their valleys do, is 21.1 mₑ. At the edge's own wavevector, the next band of its spin lies 0.07 eV higher. Among the states within 0.1 eV of the edge, that vertical distance falls to zero. The other spin's edge lies about 0.79 eV higher.", "The valence band comes within 0.02 eV of its top at L too.", "Holes, whose edge lies at M: 32000 mₑ in the ab plane and 7600 along c, with a harmonic mean of 15000. Their band comes within 0.02 eV of that edge at L, where the gap counts as direct. Their density-of-states mass, that of one band with both spins which would hold as many carriers as all their valleys do, is 29.5 mₑ. At the edge's own wavevector, the next band of its spin lies 2.43 eV lower. Among the states within 0.1 eV of the edge, that vertical distance falls to about 2.35 eV. The other spin's edge lies about 2.36 eV lower.", "The gap of these bands, 2.21 eV, is well under HSE06's, 4.92, so their edges may be other states than the real ones, or have other shapes.", "The conduction band may be cerium's 4f, which r²SCAN misplaces.", "A check of the slopes at some points suggests that the interpolation makes the electrons about 9% too heavy.", "The remaining notes are on the crystal's structure and ground state.", "The magnetic order is undecided, since the lowest states are too close to rank with confidence."], "on_the_method": {"known_error": "We have no test on magnets or on bands as narrow as its electrons' and holes', whose masses depend strongly on the functional and the U, and whose real carriers often hop as small polarons."}}, "run_times": {"this_property": ["r²SCAN+U single point with band energies, 5 runs (12 atoms, 192 k-points, spin-polarised): from 13 s (bands at 48 k-points) to 32 s (bands at 320 k-points) on 16 vCPUs, summing to 1.9 min.", "BoltzTraP2, band interpolation and Boltzmann transport (12 atoms, 4 bands, 64 irreducible k-points): 4 s on 4 vCPUs (AMD EPYC).", "Together these used 30 vCPU-minutes."]}}